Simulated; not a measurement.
{"formula": "AgGaSe2", "space_group": "Pmn2_1", "property": "plasma frequency and Fermi velocity", "method": {"name": "r²SCAN+rVV10", "program": "The DFT code and BoltzTraP2 26.3.1", "known_error": "In our tests on 28 metals, its plasma frequencies missed the measured ones by 13% in the median and were mostly too high, most of all in the magnets Fe and FeSn, at 1.7 and 2.6 times the measured."}, "notes": ["BoltzTraP2 interpolated the bands from 3179 irreducible k-points. The sums over the Fermi surface are at 300 K, without spin–orbit coupling. The plasma frequency is Drude's, unscreened. All electrons are taken to have one mean free path λ, which isn't calculated. Correlations that make electrons heavier are left out.", "The remaining notes are on the crystal's structure and ground state.", "r²SCAN+rVV10 puts Cu's and Ag's filled d levels too high, so such a compound's gap is typically 0.6 to 1.1 eV too narrow, and can close."], "caution": "Some of these results are doubtful; see the notes after them.", "values": {"plasma_frequency_eV": 0.52, "rms_fermi_velocity_1e5_m_per_s": 3.12, "resistivity_times_mean_free_path_1e-16_ohm_m2": 689, "lowest_plasma_frequency_eV": 0.35, "highest_plasma_frequency_eV": 0.7, "resistivity_times_mean_free_path_along_best_axis_1e-16_ohm_m2": 351, "resistivity_times_mean_free_path_along_worst_axis_1e-16_ohm_m2": null}, "structure": {"cell": {"a": 4.056, "b": 8.348, "c": 5.857}, "sites": [["Ag", "2a", 0, 0.1417, 0], ["Ga", "2a", 0, 0.6294, 0.0336], ["Se", "2a", 0, 0.3902, 0.28], ["Se", "2a", 0, 0.8703, 0.2235]], "relaxed_in": "r²SCAN+rVV10", "starting_structure": "a calculated one from the Alexandria database"}, "ground_state": {"method": "r²SCAN+rVV10", "program": "dft", "energy_above_hull_meV_per_atom": 90, "magnetic_order": "none"}, "notes_on_the_results": {"notes": ["The plasma frequency is 0.70 eV along a, 0.42 along c and 0.35 along b, with a root mean square of 0.52. On their own k-mesh, these sums have 0.026 states per eV and atom at the Fermi level.", "The resistivity times λ is 351 × 10⁻¹⁶ Ω m² along a, 1100 along c and 1700 along b, with a harmonic mean of 689. A product of over 999 isn't given as a value, since it is only rough, and the k-mesh's noise can make it far too low.", "In this method it has few carriers, whose number rests on a slight overlap of the bands, so these figures are only rough.", "The remaining notes are on the crystal's structure and ground state.", "The crystal lies 90 meV per atom above another structure of this formula, a measured one (COD 1509351) in space group I-42d."]}, "run_times": {"this_property": ["r²SCAN+rVV10 single point with band energies, 10 runs (8 atoms, 240 k-points): from 12 s (bands at 84 k-points) to 62 s (bands at 1,589 k-points) on 16 vCPUs (AMD EPYC), summing to 4.8 min.", "BoltzTraP2, band interpolation and Boltzmann transport, 4 runs (8 atoms, 2 bands): from 3 s (84 irreducible k-points) to 10 s (1,176 irreducible k-points) on 4 vCPUs (AMD EPYC), summing to 20 s.", "BoltzTraP2, band interpolation and Boltzmann transport (8 atoms, 2 bands, 3,179 irreducible k-points): 25 s on 32 vCPUs (AMD EPYC).", "Together these used 91 vCPU-minutes."]}}